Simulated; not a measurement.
{"formula": "FeIF3", "space_group": "P2_1/c", "property": "Bader charges", "method": {"name": "r²SCAN+U (U = 2.5 eV on Fe), with Bader's analysis of the density", "program": "our DFT code", "known_error": "In our tests on over 100 crystals, our DFT code's and VASP's mean charges of an element differed by 0.01 e in the median, and by about 0.3 e at most, in perchlorates, where our DFT code's match a calculation with all the electrons."}, "notes": ["Sites are numbered by element in the order of the structure's list, and are given only where an element's atoms differ by 0.05 e or more.", "A Bader charge is not an oxidation state: in a salt it's usually smaller, and in an alloy it also counts how the atoms share the space.", "Our own script averages the atoms' charges, and gives any maximum of the density on a bond between two like atoms of a non-metal or metalloid to those atoms.", "The values leave out spin–orbit coupling.", "The remaining notes are on the crystal's structure and ground state.", "In our tests on five chlorides and bromides, the gap in r²SCAN with a U was up to 1.5 eV too narrow. We have tested no fluoride, whose gap may be several eV too narrow.", "r²SCAN+U can choose the wrong magnetic order, or give one to a crystal that really has none."], "structure": {"cell": {"a": 8.414, "b": 5.697, "c": 11.135, "beta": 126.17}, "sites": [["Fe", "4e", 0.0319, 0.0118, 0.1504], ["I", "4e", 0.4286, 0.0181, 0.0811], ["F", "4e", 0.0085, 0.7141, 0.508], ["F", "4e", 0.0117, 0.7337, 0.7591], ["F", "4e", 0.297, 0.029, 0.2611]], "relaxed_in": "r²SCAN+U (U = 2.5 eV on Fe)", "starting_structure": "a calculated one from the Alexandria database"}, "values": {"mean_charges_e": {"Fe": 2.06, "I": 0.11, "F": -0.72}, "charges_of_unlike_sites_e": {"F1": -0.73, "F2": -0.75, "F3": -0.69}, "mean_basin_volumes_Å3": {"Fe": 8.2, "I": 42.4, "F": 16.2}}, "ground_state": {"method": "r²SCAN+U", "program": "our DFT code", "energy_above_hull_meV_per_atom": 173, "magnetic_order": "antiferromagnetic"}, "notes_on_the_results": {"notes": ["The basins leave out 8% of the cell, where the density is under 0.001 electrons per bohr³."]}, "run_times": {"this_property": ["Our DFT code, r²SCAN+U single point with Bader charges (20 atoms, 100 k-points, spin-polarised): 2.2 min on 16 vCPUs (Intel Xeon)."]}}